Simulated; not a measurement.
{"formula": "Mg2HfIn3", "space_group": "Cmmm", "property": "optical response and colour of a metal", "method": {"name": "r²SCAN", "program": "dft", "known_error": "In our tests on 21 metals, its reflectance near 633 nm missed the measured one by 4 percentage points in the median, but by 19 to 28 in copper, TiN and AuAl₂, and in an earlier test by 38 in VN."}, "notes": ["The spectrum is that of independent particles, without local fields or spin–orbit coupling. The free electrons' damping isn't calculated, but taken as 0.1 eV. The transitions between bands are smeared by 0.1 eV, and their lifetimes, which would smooth peaks and dips, are left out.", "A reflectance is a flat surface's at normal incidence, and the colour is that of its mirror reflection in daylight. They and ε are means over polarisations. The film is free-standing and has that mean ε, and the sunlight is AM1.5G. The sphere is far smaller than the wavelength, and a value for a range is a mean over photon energy. The dip is the lowest clear local minimum from 390 to 750 nm, and its place is only rough.", "The lowest plasmon is taken as the first energy at which ε₁ rises through zero with an ε₂ under 2, or under 5 if that zero is sharp. The strongest peak of energy loss can lie far higher. Over 8 eV ε₁ often grazes zero, so the plasmon can be many eV wide, and another zero could have counted. Its energy hasn't been tested against measurement."], "structure": {"cell": {"a": 4.427, "b": 13.495, "c": 4.315}, "sites": [["Mg", "4i", 0, 0.333, 0], ["Hf", "2a", 0, 0, 0], ["In", "2c", 0.5, 0, 0.5], ["In", "4j", 0, 0.1662, 0.5]], "relaxed_in": "r²SCAN", "starting_structure": "a calculated one from the Alexandria database"}, "values": {"unscreened_plasma_energy_of_free_electrons_eV": 4.45, "least_unscreened_plasma_energy_over_polarisations_eV": 4.08, "polarisation_of_plasmon_and_onset": "along a", "lowest_plasmon_eV": 12.44, "interband_onset_eV": null, "reflectance_percent": {"450 nm": 63, "550 nm": 61, "633 nm": 63, "650 nm": 63}, "permittivity_at_633_nm": {"ε1": -3.2, "ε2": 33}, "dip_in_reflectance": {"wavelength_nm": 500, "reflectance_percent": 59}, "interband_ε2": {"0.5 eV": 32, "0.75 eV": 27, "1 eV": 28, "1.25 eV": 42, "1.5 eV": 38, "2 eV": 31, "3 eV": 21, "5 eV": 6.2}, "plasmonic_quality_−ε1/ε2_at_633_nm": 0.1, "colour_CIELAB": {"L*": 82, "a*": 2, "b*": -1, "C*": 3}, "sunlight_absorbed_by_an_opaque_piece_percent": 38, "daylight_through_a_10_nm_film_percent": 15, "width_of_hyperbolic_range_eV": 0.0, "absorption_of_a_small_sphere_in_water_um2_per_um3": {"400 to 700 nm": 9.7, "700 to 1350 nm": 3.4}, "mean_interband_ε2_from_800_to_2500_nm": 34}, "ground_state": {"method": "r²SCAN", "program": "dft", "energy_above_hull_meV_per_atom": 8, "magnetic_order": "none"}, "notes_on_the_results": {"notes": ["The free electrons' plasma energy is 4.45 eV (5.1 along a, 4.1 along b and 4.1 along c). The plasmon is given for light polarised along a, where the crystal conducts best. That polarisation's ε₁ first rises through zero at 0.92 eV, but with an ε₂ of 20 that is too damped to count as a plasmon. The lowest zero that is sharp, or has little loss, is the plasmon at 12.44 eV.", "Up to 8 eV, the mean ε₂ of the transitions between bands has a local peak of 42 at 1.3 eV. For light polarised along a, the ε₂ of the transitions between bands is already over 1 at 0.3 eV, the lowest energy that is looked at, so no onset is given. A clear window, in which it stays under 1 just above the plasmon, is looked for only where the plasmon lies under 5 eV.", "At 633 nm, by axis, ε is 1.6 + 33i along a, −8.4 + 39i along b and −2.8 + 27i along c. Depending on the polarisation, it reflects 61% along a, 67% along b and 60% along c, a contrast of 7 points.", "The absorption of a small sphere of it in water has no strong, clear peak between 0.5 and 5 eV, but rises to 61 μm² per μm³ by 5 eV. The sphere's plasmon needs ε₁ near −3.5 and a small ε₂.", "From 1.72 eV to 2.32 eV, ε₁ is negative for one polarisation and positive for another, and that is the widest of several such stretches. But to count as hyperbolic it has to be larger in size than ε₂ in both, and no such range is 0.05 eV wide. Within that stretch it comes nearest at 1.85 eV, where ε is 5.6 + 34i along a, −7.6 + 45i along b and −1.5 + 30i along c."]}, "run_times": {"this_property": ["r²SCAN single point with independent-particle optics (6 atoms, 480 k-points, 240-point k-mesh for the optics, 87 bands, k·p interpolation between the k-points): 63 s on 4 vCPUs (AMD EPYC)."]}}